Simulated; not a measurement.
{"formula": "ScRhAs", "space_group": "P-62m", "property": "surface energy and work function", "of": {"face": "(1 0 -1 0)", "terminations": ["half a plane of Rh, with As at 0.49 Å beneath it as cut", "half a plane of Rh, with ScRhAs at 1.41 Å beneath it as cut"]}, "method": {"name": "r²SCAN on a slab", "program": "dft", "known_error": "In our r²SCAN tests, work functions were 0.2 eV too low on average and up to 0.7 (37 faces of 16 crystals), and five elements' mean surface energies within 21% of measurement; compounds' are untested."}, "notes": ["The surface stress is rough: in our test on one face of a metal, it went from 0.8 to 1.9 N/m with the mesh and the thickness.", "The cut leaves half of one plane on each side, and a face that ends in a whole plane can have very different values.", "The cut breaks 19.4 Sc–Rh (2.94 to 3.10 Å), 11.7 Rh–As (2.53 to 2.54 Å), 11.7 Sc–As (2.77 to 2.78 Å), 7.8 Sc–Sc (3.42 Å) and 3.9 Rh–Rh (2.83 Å) bonds per nm², for the two new faces together.", "The slab's two sides differ, so its energy and stress are their means, and any pair of numbers is in the order of the terminations.", "The slab is bare and stoichiometric. A learned potential (PET-OMat) chose its cut and starting positions, from which r²SCAN relaxed it, with its middle held. A reconstruction may have been missed, and no other thickness was tried."], "structure": {"cell": {"a": 6.595, "c": 3.902}, "sites": [["Sc", "3f", 0.4194, 0, 0], ["Rh", "3g", 0.7524, 0, 0.5], ["As", "1a", 0, 0, 0], ["As", "2d", "1/3", "2/3", 0.5]], "relaxed_in": "r²SCAN", "starting_structure": "a calculated one from the Open Quantum Materials Database", "slab": {"atoms": 54, "thickness_A": 17.1, "surface_cell": {"a": 7.66, "b": 7.66, "gamma": 61.2}}}, "values": {"mean_surface_energy_J_per_m2": 1.53, "work_function_eV": [3.91, 4.14], "mean_tensile_surface_stress_averaged_over_directions_N_per_m": 2.3, "outer_atoms_move_out_from_slab_middle_A": [{"Rh": -0.3}, {"Rh": -0.3}]}, "ground_state": {"method": "r²SCAN", "program": "dft", "energy_above_hull_meV_per_atom": 0, "magnetic_order": "none"}, "notes_on_the_results": {"notes": ["Another cut of this face gives 1.54 J/m², as the mean of its two sides.", "Another cut of this face gives 1.65 J/m²."]}, "run_times": {"this_property": ["The learned potential PET-OMat, first guess at the structure, which DFT may not use (9 atoms): 11 s on 4 vCPUs (Intel Xeon).", "The learned potential PET-OMat, screening and relaxations of candidate slabs, 3 runs (at most 112 atoms): from 20 s (1 face) to 4.8 min (11 faces) on 16 vCPUs (AMD EPYC), summing to 6.3 min.", "r²SCAN relaxation in a fixed cell, 5 runs (cell with vacuum): from 21 s (27 atoms, 36 k-points, 5 steps) to 2.6 min (45 atoms, 25 k-points, 6 steps) on 16 vCPUs, summing to 6.3 min.", "r²SCAN single point, 6 runs: from 15 s (27 atoms, 81 k-points, cell with vacuum) to 2.6 min (27 atoms, 126 k-points, cell with vacuum) on 16 vCPUs, summing to 6.9 min.", "r²SCAN single point, 3 runs (9 atoms): from 48 s (1,377 k-points) to 3.1 min (1,664 k-points) on 4 vCPUs (Intel Xeon), summing to 6.7 min.", "Together these used 5.7 vCPU-hours.", "These runs were for 5 cuts of its faces together."]}}